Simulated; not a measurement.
{"formula": "LiTi2I6", "space_group": "P-1", "property": "magnetic ground state among collinear orders", "method": {"name": "r²SCAN+U+rVV10 (U = 1.4 eV on Ti)", "program": "dft", "known_error": "On oxides and halides with a U in our tests, it told rightly whether a magnet has a net moment or is an antiferromagnet in 158 of 184, missed measured ordered moments by 0.3 μB on average, and gave an order to 10 of 11 that really have none. Its competing phases and elements may have used any of our builds. Put on one zero, their energies agreed within 0.13 meV per atom in nine of ten, but about one magnetic run in fifty ended in another state."}, "notes": ["The moments are spins alone, and a site's is that within a sphere whose radius is about 0.4 of its atom's shortest bond.", "A label such as Ti1 counts that element's sites, in the structure's order.", "The values with spin–orbit coupling rest on a further run, with no atom moved and the spins started along c. All the others leave it out.", "In our tests on five chlorides and bromides, the gap in r²SCAN with a U was up to 1.5 eV too narrow.", "With a U, an order of the d orbitals can distort a crystal far more than it really does."], "caution": "Some of these results are doubtful; see the notes after them.", "structure": {"cell": {"a": 7.275, "b": 8.338, "c": 10.876, "alpha": 100.87, "beta": 96.59, "gamma": 106.92}, "sites": [["Li", "2i", 0.0018, 0.2691, 0.0009], ["Ti", "2i", 0.0007, 0.0849, 0.3226], ["Ti", "2i", 0.0021, 0.5815, 0.3268], ["I", "2i", 0.2319, 0.1974, 0.58], ["I", "2i", 0.2364, 0.7114, 0.5859], ["I", "2i", 0.2413, 0.0398, 0.905], ["I", "2i", 0.2444, 0.8847, 0.256], ["I", "2i", 0.2471, 0.5424, 0.9156], ["I", "2i", 0.2531, 0.3716, 0.2608]], "relaxed_in": "r²SCAN+U+rVV10 (U = 1.4 eV on Ti)", "starting_structure": "a calculated one from the Alexandria database"}, "values": {"magnetic_order": "antiferromagnetic", "kind_of_order_is_decided_in_this_method": false, "net_moment_μB_per_formula_unit": 0.0, "site_moments_μB": {"Ti1": [0.96, -0.96], "Ti2": [1.64, -1.64], "I3": [0.03, -0.03]}, "with_spin_orbit": {"sizes_of_spin_moments_μB": {"Ti": {"from": 0.96, "to": 1.64}}}, "without_it_on_the_same_k_points": {"sizes_of_spin_moments_μB": {"Ti": {"from": 0.96, "to": 1.64}}}, "list_of_orders_from_another_structure_or_filling": [{"order": "parallel spins", "energy_meV_per_magnetic_atom": 0}, {"order": "spins opposed in none of the Ti–Ti pairs at 4.07 Å, none at 4.15 Å, none at 7.04 Å, all at 7.24 Å and all at 7.26 Å", "energy_meV_per_magnetic_atom": 0.2}, {"order": "spins opposed in none of the Ti–Ti pairs at 4.07 Å, none at 4.15 Å, half at 7.04 Å, none at 7.24 Å and none at 7.26 Å", "energy_meV_per_magnetic_atom": 1.2}, {"order": "spins opposed in none of the Ti–Ti pairs at 4.07 Å, none at 4.15 Å, half at 7.04 Å, all at 7.24 Å and all at 7.26 Å", "energy_meV_per_magnetic_atom": 1.2}, {"order": "the ground state's order (spins opposed in half of the Ti–Ti pairs at 4.07 Å, half at 4.15 Å, 3/4 at 7.04 Å, all at 7.24 Å and 3/4 at 7.26 Å)", "energy_meV_per_magnetic_atom": 26}, {"order": "spins opposed in all of the Ti–Ti pairs at 4.07 Å, none at 4.15 Å, half at 7.04 Å, all at 7.24 Å and none at 7.26 Å", "energy_meV_per_magnetic_atom": 42}]}, "ground_state": {"method": "r²SCAN+U+rVV10", "program": "dft", "energy_above_hull_meV_per_atom": 15}, "notes_on_the_results": {"notes": ["The lowest orders lie so close that the rougher and the final runs rank them differently, so the kind of order isn't decided.", "By their coarse meshes of k-points, the list's energies can be several meV off.", "The runs in the list of orders had another structure, spin state or filling of the orbitals than the ground state, so their energies don't measure the coupling of its spins.", "The crystal's relaxation began in space group C2/m with 9 atoms in the primitive cell, and didn't keep that symmetry.", "Spins are opposed in all of the Ti1–Ti2 pairs at 4.13 Å and in none at 4.21 Å. The spins form (1 −1 1) layers 2.8 Å apart, two up and two down.", "This is the lowest state found from 23 collinear starts. The list's distances and energies, per Ti, are from rougher runs with fewer k-points, on the structure to which parallel spins first relaxed. With the two compared states relaxed and with the full k-points, this state lies 1.1 meV per Ti below parallel spins. The list leaves out further states, from +3.6 up. In the list, the states at 0, +26 and +42 are metals.", "This order ends lower than in the list, after a relaxation that shifts atoms by up to 0.15 Å.", "Parallel spins gain 44 meV per Ti by a distortion that changes the crystal's symmetry, to which an opposed order led, and the comparison allows for that.", "The electrons with a U may settle in several states, and this is the lowest that a search found in this cell. The orbitals with a U have less symmetry than the starting structure, and the atoms were free to follow. A run that starts from free atoms' orbitals, with high parallel spins, ends instead in a metal. Before DFT's relaxation, which may have begun from a structure that a learned potential had relaxed, that lies 81 meV per atom above the lowest state that a search of the orbitals finds."]}}